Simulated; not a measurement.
{"formula": "Pd2AuIn", "space_group": "Pmma", "property": "Mössbauer parameters", "of": {"nucleus": "197Au"}, "method": {"name": "r²SCAN", "program": "dft", "known_error": "Those of linear gold(I) were 11 to 38% too small, and those of square-planar gold(III) up to 1.9 mm/s off, most of all where the measured one is near zero."}, "notes": ["Spin–orbit coupling is left out, which can move the gradients at and beside Au and In. In our tests it moved some heavy elements' by next to nothing, and Bi's in Bi₂Se₃ by over half.", "Where the asymmetry is near 1, the signs and Vzz's axis say little."], "structure": {"cell": {"a": 4.227, "b": 3.807, "c": 8.316}, "sites": [["Pd", "2e", 0.25, 0, 0.1167], ["Pd", "2e", 0.25, 0, 0.6262], ["Au", "2f", 0.25, 0.5, 0.3777], ["In", "2f", 0.25, 0.5, 0.8602]], "relaxed_in": "r²SCAN", "starting_structure": "a calculated one from the Alexandria database"}, "values": {"sites": {"Au": {"isomer_shift_mm_per_s": null, "quadrupole_splitting_mm_per_s": -0.57, "Vzz_1e21_V_per_m2": -4.72, "asymmetry": 0.94, "Vzz_axis": "along b"}}}, "ground_state": {"method": "r²SCAN", "program": "dft", "energy_above_hull_meV_per_atom": 49, "magnetic_order": "none"}, "notes_on_the_results": {"notes": ["The parameters are for atoms at rest. Velocities are for the γ ray of 77.3 keV. The splitting has the sign of eQVzz, for the ground level's tabulated quadrupole moment Q of +547 mb (Stone, IAEA, INDC(NDS)-0833, 2021).", "At Au the isomer shift comes out as +0.89 mm/s.", "By Löwdin's projections in the DFT code, Au's d orbitals hold 9.72 electrons, and dxy + dx²−y² − (dxz + dyz)/2 − dz² is −0.02, with z along the axis of Vzz. These counts move charge from anions to cations, so they compare only between sites with like neighbours, and to about 0.03 electron. A positive imbalance makes Vzz more positive, but uneven p orbitals, which aren't counted, often outweigh it.", "The isomer shift is against a source in Pt, from the density at the nucleus by a straight line that is fitted to the measured shifts of 12 sites. It misses those by nearly a fifth of their range, so the shift isn't given as a value.", "The remaining notes are on the crystal's structure and ground state.", "The crystal lies 49 meV per atom above another structure of this formula, one from OQMD in space group P4/mmm."]}, "run_times": {"this_property": ["r²SCAN single point with electric field gradients (8 atoms, 2,912 k-points): 64 s on 4 vCPUs (Intel Xeon).", "r²SCAN single point with electric field gradients on a coarser k-mesh as a check (8 atoms, 1,404 k-points): 64 s on 4 vCPUs (Intel Xeon).", "r²SCAN single point (8 atoms, 660 k-points): 46 s on 4 vCPUs (Intel Xeon).", "Together these used 12 vCPU-minutes."]}}